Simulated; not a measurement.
{"formula": "CrC6O6", "space_group": "Pnma", "property": "relaxed structure and ground state", "method": {"name": "RPBE", "program": "dft", "in_general": "The crystal is relaxed with density functional theory in a plane-wave PAW code, using RPBE, a GGA functional, with spin. DFT starts from a learned potential's guess (PET-MAD or PET-OMat) where that lies near the starting structure, and from the starting structure too where the guess goes far. A few collinear magnetic orders are tried wherever a moment survives, and the relaxation keeps the starting symmetry unless such an order lowers it. All this is at 0 K, for perfectly ordered crystals, without zero-point energy, spin–orbit coupling, a Hubbard U or long-range dispersion forces."}, "caution": "Some of these results are doubtful; see the notes after them.", "structure": {"cell": {"a": 13.217, "b": 12.301, "c": 7.079}, "sites": [["Cr", "4c", 0.1305, 0.25, 0.0594], ["C", "4c", 0.049, 0.25, 0.8358], ["C", "4c", 0.2124, 0.25, 0.2822], ["C", "8d", 0.0457, 0.1403, 0.1675], ["C", "8d", 0.2147, 0.1394, 0.9512], ["O", "4c", 0.2619, 0.25, 0.417], ["O", "4c", 0.5001, 0.25, 0.7996], ["O", "8d", 0.0061, 0.5743, 0.7677], ["O", "8d", 0.235, 0.5724, 0.3859]], "relaxed_in": "RPBE", "starting_structure": "a calculated one from the Materials Project", "before_relaxation": {"space_group": "Pnma", "cell": {"a": 11.506, "b": 10.864, "c": 6.204}, "sites": [["Cr", "4c", 0.1278, 0.25, 0.0609], ["C", "4c", 0.0393, 0.25, 0.804], ["C", "4c", 0.2177, 0.25, 0.3158], ["C", "8d", 0.0295, 0.1273, 0.1773], ["C", "8d", 0.224, 0.1256, 0.9426], ["O", "4c", 0.2726, 0.25, 0.4712], ["O", "4c", 0.4864, 0.25, 0.8535], ["O", "8d", 0.0311, 0.5528, 0.7538], ["O", "8d", 0.2192, 0.5491, 0.3697]]}}, "values": {"volume_Å3_per_atom": 22.13, "density_g_per_cm3": 1.27, "formation_energy_eV_per_atom": -0.792, "band_gap_eV": 3.75, "least_direct_gap_eV": 3.75, "magnetic_order": "none"}, "notes_on_the_results": {"notes": ["Relaxed CrC₆O₆: space group Pnma, 52 atoms in the primitive cell, 22.13 Å³ per atom, 1.27 g/cm³", "Neighbours: Cr has 6 C (3 at 1.91 and 3 at 1.92 Å) [CrC₆ octahedron]. C1, C2, C3 and C4 have 1 O at 1.16 Å and 1 Cr at 1.91 to 1.92 Å (O–C–Cr 180°). O1, O2, O3 and O4 have 1 C at 1.16 Å.", "The strongest bonds, judged by their lengths, form separate CrC₆O₆ groups, and the shortest contact between those is O–O at 3.77 Å.", "DFT ends in this structure both from the starting structure and from a learned potential's guess.", "Formation energy: −0.792 eV per atom, from antiferromagnetic bcc Cr (space group Im-3m), graphite (space group P6_3/mmc) and O₂ molecules.", "Magnetism: no moments. No lower state came from starting with parallel or opposed spins.", "Band gap (RPBE): 3.75 eV, direct, at Γ."], "on_the_method": {"caveats": ["Its layers, chains or molecules are all but unbound in this functional, so its volume probably depends on where the relaxation stopped."]}}, "run_times": {"this_calculation": ["The learned potential PET-OMat, first guess at the structure, which DFT may not use (52 atoms): 15 s on 4 vCPUs (AMD EPYC).", "RPBE single point, 8 runs (spin-polarised): from 10 s (52 atoms, 12 k-points) to 47 s (52 atoms, 32 k-points, light settings) on 16 vCPUs, summing to 2.7 min.", "RPBE single point (52 atoms, 8 k-points, light settings): 17 s on 4 vCPUs (Intel Xeon).", "RPBE relaxation, 6 runs (52 atoms): from 7 s (8 k-points, 2 steps) to 48 s (12 k-points, 14 steps) on 16 vCPUs, summing to 2.1 min.", "RPBE single point with band energies (52 atoms, 8 k-points, bands at 46 k-points): 64 s on 16 vCPUs (Intel Xeon).", "RPBE single point with band energies (52 atoms, 8 k-points, bands at 4 k-points): 30 s on 4 vCPUs (Intel Xeon).", "Together these used 99 vCPU-minutes."]}}